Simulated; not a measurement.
{"material": "Mo₀.₇₅W₀.₂₅Te₂ on PtTe₂", "family": "stacked monolayers of transition-metal dichalcogenides", "design": {"first": "PtTe2", "second": "Mo0.75W0.25Te2"}, "what": "The band offsets of one monolayer on another. The barrier for an electron is the second sheet's conduction edge less the first's, and for a hole the first's valence edge less the second's. Where a sheet's two faces are of different elements, the one named last faces the other sheet. A polar sheet's free structure may be given either way up. No sheet's stability was tested. Structures are Cartesian, in Å.", "method": "Each free sheet is relaxed in r²SCAN+rVV10 within its structure type, after a rough relaxation in PBEsol. Its band edges against the vacuum are HSE06's, with r²SCAN's shift by spin–orbit coupling. A slightly strained common cell, relaxed in r²SCAN+rVV10, adds the dipole that joining makes. It stands for a twisted or incommensurate stack, on which the spacing and binding depend. The sheets' mixing of states and screening of each other are left out, as are excitons, and an alloy is one ordered cell. All is in VASP, without spin polarisation.", "check_against_measurements": {"summary": "Five measured barriers for electrons, all between dichalcogenides of Mo, W or Pt, were missed by 0.07 eV on average, and the difference between two that share a sheet by 0.13 eV, against 0.29 for predicting no change. Three are differences of excitons' energies that neglect their binding, so are probably too small (Baranowski 2017, Catanzaro 2023, Zhao 2024), one is converted from a valence offset (Li 2021, with Goryca 2019's gaps), and the only one from tunnelling spectra was missed by 0.26 eV (Zhang 2025). No polar sheet, no sheet of Zr, Hf or Pd, and no gap or binding energy was checked.", "properties": {"barrier for electrons": {"bar": "missed, with only five measured junctions and four independent changes, where it asks for six of each (their error in a change was 0.13 eV, against 0.29 for predicting none)", "least_change_taken_as_resolved": "0.3 eV"}}, "failed": {"barrier for holes": "an error in a change of 1.12 eV, against a bar of 0.35 and 1.07 for predicting no change, mostly through three doubtful measurements among nine"}}, "caution": "Some of these results are doubtful; see the notes after them.", "first": {"name": "PtTe2", "formula": "PtTe2", "structure_type": "octahedra, like CdI₂", "edges_against_the_facing_vacuum_eV": {"r2SCAN": {"valence": -4.886, "conduction": -4.085}, "HSE06": {"valence": -4.987, "conduction": -3.945}, "HSE06_with_spin_orbit_shift": {"valence": -4.587, "conduction": -3.94}}, "edges_in_this_cell's_zone": ["Γ", "0.79 Å⁻¹ from Γ"], "gap_eV": 0.646, "least_direct_gap_eV": 1.376, "vacuum_rise_from_far_to_facing_side_eV": 0.0, "before_relaxing": {"symbols": ["Te", "Pt", "Te"], "cell": [[3.9182, 0.0, 0.0], [-1.9591, 3.393261, 0.0], [0.0, 0.0, 17.092035]], "positions": [[0.0, 2.262174, 7.0], [0.0, 0.0, 8.546017], [1.9591, 1.131087, 10.092035]]}, "relaxed": {"symbols": ["Te", "Pt", "Te"], "cell": [[3.96068, 0.0, 0.0], [-1.98034, 3.43005, 0.0], [0.0, 0.0, 16.809308]], "positions": [[-0.0, 2.2867, 7.0], [-0.0, 0.0, 8.404654], [1.98034, 1.14335, 9.809308]]}}, "second": {"name": "Mo0.75W0.25Te2", "formula": "Mo3WTe8", "structure_type": "trigonal prisms, with the metals ordered in a 2×2 cell", "edges_against_the_facing_vacuum_eV": {"r2SCAN": {"valence": -4.986, "conduction": -3.826}, "HSE06": {"valence": -5.167, "conduction": -3.675}, "HSE06_with_spin_orbit_shift": {"valence": -5.002, "conduction": -3.675}}, "edges_in_this_cell's_zone": ["K", "K"], "gap_eV": 1.328, "least_direct_gap_eV": 1.328, "vacuum_rise_from_far_to_facing_side_eV": 0.0, "before_relaxing": {"symbols": ["Te", "Mo", "Te", "Te", "Mo", "Te", "Te", "Mo", "Te", "Te", "W", "Te"], "cell": [[7.1788, 0.0, 0.0], [-3.5894, 6.217023, 0.0], [0.0, 0.0, 17.58497]], "positions": [[0.0, 2.072341, 7.0], [0.0, 0.0, 8.792485], [0.0, 2.072341, 10.58497], [-1.7947, 5.180853, 7.0], [-1.7947, 3.108512, 8.792485], [-1.7947, 5.180853, 10.58497], [3.5894, 2.072341, 7.0], [3.5894, 0.0, 8.792485], [3.5894, 2.072341, 10.58497], [1.7947, 5.180853, 7.0], [1.7947, 3.108512, 8.792485], [1.7947, 5.180853, 10.58497]]}, "relaxed": {"symbols": ["Te", "Mo", "Te", "Te", "Mo", "Te", "Te", "Mo", "Te", "Te", "W", "Te"], "cell": [[7.085791, 0.0, 0.0], [-3.542896, 6.136475, 0.0], [0.0, 0.0, 17.594649]], "positions": [[-0.000804, 2.045028, 7.001864], [-3.540286, 6.134969, 8.797324], [-0.000804, 2.045028, 10.592785], [-1.771448, 5.113729, 7.0], [-1.771448, 3.071251, 8.797324], [-1.771448, 5.113729, 10.594649], [3.543699, 2.045028, 7.001864], [-0.00261, 6.134969, 8.797324], [3.543699, 2.045028, 10.592785], [1.771448, 5.114657, 7.001864], [1.771448, 3.068238, 8.797324], [1.771448, 5.114657, 10.592785]]}}, "alignment": "type I, with both carriers lowest in PtTe₂", "barriers_from_first_into_second_eV": {"electron": 0.171, "hole": 0.51}, "stack": {"principal_strains": [[-0.0038, -0.0038], [0.0038, 0.0038]], "spacing_A": 3.831, "rigid_binding_meV_per_A2": 15.65, "rise_of_second_sheet_by_the_dipole_eV": -0.095, "before_relaxing": {"symbols": ["Te", "Pt", "Te", "Te", "Pt", "Te", "Te", "Pt", "Te", "Te", "Pt", "Te", "Te", "Pt", "Te", "Te", "Pt", "Te", "Te", "Pt", "Te", "Te", "Pt", "Te", "Te", "Pt", "Te", "Te", "Pt", "Te", "Te", "Pt", "Te", "Te", "Pt", "Te", "Te", "Pt", "Te", "Te", "Mo", "Te", "Te", "Mo", "Te", "Te", "Mo", "Te", "Te", "W", "Te", "Te", "Mo", "Te", "Te", "Mo", "Te", "Te", "Mo", "Te", "Te", "W", "Te", "Te", "Mo", "Te", "Te", "Mo", "Te", "Te", "Mo", "Te", "Te", "W", "Te", "Te", "Mo", "Te", "Te", "Mo", "Te", "Te", "Mo", "Te", "Te", "W", "Te"], "cell": [[14.226113, 0.0, 0.0], [-7.113057, 12.320175, 0.0], [0.0, 0.0, 23.985957]], "positions": [[-1.641475, 9.79296, 7.0], [-3.28295, 11.372469, 8.404654], [-3.830108, 9.161156, 9.809308], [2.188632, 8.845254, 7.0], [0.547158, 10.424764, 8.404654], [-0.0, 8.21345, 9.809308], [6.01874, 7.897548, 7.0], [4.377265, 9.477058, 8.404654], [3.830107, 7.265744, 9.809308], [9.848847, 6.949842, 7.0], [8.207373, 8.529352, 8.404654], [7.660215, 6.318038, 9.809308], [-0.547159, 6.002137, 7.0], [-2.188633, 7.581646, 8.404654], [-2.735791, 5.370333, 9.809308], [3.282949, 5.054431, 7.0], [1.641474, 6.63394, 8.404654], [1.094316, 4.422627, 9.809308], [7.113056, 4.106725, 7.0], [5.471582, 5.686235, 8.404654], [4.924424, 3.474921, 9.809308], [10.943164, 3.159019, 7.0], [9.301689, 4.738529, 8.404654], [8.754531, 2.527215, 9.809308], [0.547158, 2.211313, 7.0], [-1.094317, 3.790823, 8.404654], [12.584639, 1.57951, 9.809308], [4.377266, 1.263608, 7.0], [2.735791, 2.843117, 8.404654], [2.188633, 0.631804, 9.809308], [8.207373, 0.315902, 7.0], [6.565898, 1.895412, 8.404654], [-1.094317, 12.004273, 9.809308], [4.924423, 11.688371, 7.0], [10.396006, 0.947706, 8.404654], [2.73579, 11.056567, 9.809308], [-5.471583, 10.740665, 7.0], [0.0, 0.0, 8.404654], [6.565898, 10.108862, 9.809308], [-1.468264, 5.304338, 16.984093], [3.863909, 6.328574, 15.188633], [-1.468264, 5.304338, 13.393172], [2.088264, 5.303406, 16.985957], [0.312619, 6.328575, 15.188633], [2.088264, 5.303406, 13.391308], [10.978778, 2.222897, 16.984093], [2.088265, 3.253068, 15.188633], [10.978778, 2.222897, 13.393172], [0.310806, 2.222896, 16.984093], [-1.468264, 3.250043, 15.188633], [0.310806, 2.222896, 13.393172], [5.644793, 5.304338, 16.984093], [10.976965, 6.328574, 15.188633], [5.644793, 5.304338, 13.393172], [9.20132, 5.303406, 16.985957], [7.425676, 6.328575, 15.188633], [9.20132, 5.303406, 13.391308], [3.865722, 2.222897, 16.984093], [9.201321, 3.253068, 15.188633], [3.865722, 2.222897, 13.393172], [7.423863, 2.222896, 16.984093], [5.644793, 3.250043, 15.188633], [7.423863, 2.222896, 13.393172], [-5.024793, 11.464425, 16.984093], [0.30738, 12.488662, 15.188633], [-5.024793, 11.464425, 13.393172], [-1.468265, 11.463494, 16.985957], [-3.243909, 12.488663, 15.188633], [-1.468265, 11.463494, 13.391308], [7.42225, 8.382984, 16.984093], [-1.468264, 9.413156, 15.188633], [7.42225, 8.382984, 13.393172], [-3.245722, 8.382984, 16.984093], [-5.024793, 9.410131, 15.188633], [-3.245722, 8.382984, 13.393172], [2.088264, 11.464425, 16.984093], [7.420437, 12.488662, 15.188633], [2.088264, 11.464425, 13.393172], [5.644792, 11.463494, 16.985957], [3.869147, 12.488663, 15.188633], [5.644792, 11.463494, 13.391308], [0.309193, 8.382984, 16.984093], [5.644793, 9.413156, 15.188633], [0.309193, 8.382984, 13.393172], [3.867334, 8.382984, 16.984093], [2.088264, 9.410131, 15.188633], [3.867334, 8.382984, 13.393172]]}, "relaxed": {"symbols": ["Te", "Pt", "Te", "Te", "Pt", "Te", "Te", "Pt", "Te", "Te", "Pt", "Te", "Te", "Pt", "Te", "Te", "Pt", "Te", "Te", "Pt", "Te", "Te", "Pt", "Te", "Te", "Pt", "Te", "Te", "Pt", "Te", "Te", "Pt", "Te", "Te", "Pt", "Te", "Te", "Pt", "Te", "Te", "Mo", "Te", "Te", "Mo", "Te", "Te", "Mo", "Te", "Te", "W", "Te", "Te", "Mo", "Te", "Te", "Mo", "Te", "Te", "Mo", "Te", "Te", "W", "Te", "Te", "Mo", "Te", "Te", "Mo", "Te", "Te", "Mo", "Te", "Te", "W", "Te", "Te", "Mo", "Te", "Te", "Mo", "Te", "Te", "Mo", "Te", "Te", "W", "Te"], "cell": [[14.226113, 0.0, 0.0], [-7.113057, 12.320175, 0.0], [0.0, 0.0, 24.241791]], "positions": [[-1.641732, 9.792613, 7.002288], [-3.283979, 11.371774, 8.413067], [-3.833791, 9.164147, 9.823423], [2.188834, 8.844894, 7.001991], [0.546905, 10.425567, 8.41269], [-0.00292, 8.211888, 9.817845], [6.019293, 7.896493, 7.000485], [4.376658, 9.477527, 8.413095], [3.831319, 7.260677, 9.825291], [9.847579, 6.94951, 7.00073], [8.205707, 8.529307, 8.413642], [7.659088, 6.317588, 9.829523], [-0.547722, 6.002323, 7.002229], [-2.189632, 7.580879, 8.413414], [-2.74136, 5.370535, 9.826213], [3.283599, 5.054536, 7.001396], [1.64274, 6.632803, 8.413926], [1.091855, 4.420964, 9.825939], [7.113006, 4.107455, 7.0], [5.470976, 5.685664, 8.414205], [4.927083, 3.477115, 9.828253], [10.942029, 3.159116, 7.001611], [9.302216, 4.739723, 8.414509], [8.756652, 2.529422, 9.826726], [0.547351, 2.211632, 7.002924], [-1.093117, 3.79108, 8.414768], [12.584925, 1.578793, 9.827761], [4.377971, 1.264728, 7.001841], [2.736384, 2.841914, 8.414871], [2.189771, 0.634667, 9.826611], [8.207689, 0.316546, 7.002058], [6.566721, 1.895297, 8.41384], [-1.091479, 12.009096, 9.820587], [4.92453, 11.687704, 7.002545], [10.396935, 0.949482, 8.414127], [2.740172, 11.053365, 9.821137], [-5.471283, 10.739949, 7.00222], [-0.000569, 0.000355, 8.417443], [6.566933, 10.105896, 9.82756], [-1.468232, 5.304178, 17.239095], [3.864153, 6.329936, 15.448388], [-1.464894, 5.304386, 13.657115], [2.088548, 5.303424, 17.24118], [0.314385, 6.327997, 15.450731], [2.091704, 5.307, 13.654135], [10.978686, 2.222982, 17.238739], [2.087999, 3.254128, 15.447215], [10.976124, 2.223565, 13.653541], [0.310854, 2.22293, 17.238641], [-1.468255, 3.249353, 15.446633], [0.311558, 2.223324, 13.652844], [5.644906, 5.304568, 17.238582], [-3.248559, 6.326301, 15.448949], [5.645253, 5.30585, 13.650425], [9.201251, 5.303353, 17.24086], [7.426755, 6.328183, 15.446787], [9.201542, 5.301747, 13.648736], [3.865511, 2.223087, 17.238765], [9.2005, 3.252918, 15.447505], [3.864969, 2.222174, 13.653905], [7.423739, 2.223218, 17.238808], [5.642831, 3.25051, 15.446994], [7.419474, 2.222397, 13.654822], [-5.024964, 11.464502, 17.23892], [7.418005, 0.168314, 15.451311], [-5.024245, 11.46054, 13.655313], [-1.468474, 11.463688, 17.241791], [3.868273, 0.167899, 15.449346], [-1.470549, 11.45985, 13.662281], [7.422272, 8.382904, 17.238619], [-1.468194, 9.412746, 15.452784], [7.423726, 8.381563, 13.65161], [-3.245835, 8.382748, 17.239261], [-5.024025, 9.409096, 15.447777], [-3.242681, 8.378209, 13.66013], [2.088373, 11.46485, 17.239594], [0.306998, 0.168368, 15.446955], [2.083809, 11.466696, 13.663243], [5.644981, 11.463708, 17.241046], [10.982473, 0.168938, 15.448568], [5.64336, 11.464512, 13.652031], [0.30923, 8.382885, 17.239872], [5.646024, 9.415204, 15.448176], [0.311606, 8.384332, 13.667242], [3.867754, 8.3831, 17.239144], [2.088819, 9.411418, 15.451308], [3.8682, 8.387463, 13.658138]]}}, "notes_on_the_results": {"known_limit": "The telluride alloy of Mo and W is in its prismatic form. Grown crystals with over about 8% of W are distorted semimetals instead (Rhodes et al., arXiv:1610.02480).", "warnings": ["One barrier is too near zero for this method to settle the type of alignment."]}, "run_times": ["r²SCAN+rVV10 relaxation of a free sheet in VASP, on 8×8 k-points (3 atoms): 242 s on 16 vCPUs (AMD EPYC).", "r²SCAN and HSE06 bands of a free sheet in VASP, on 12×12 k-points (3 atoms): 158 s on 16 vCPUs (Intel Xeon).", "r²SCAN bands of a free sheet with spin–orbit coupling in VASP, on 24×24 k-points (3 atoms): 163 s on 16 vCPUs (Intel Xeon).", "r²SCAN+rVV10 relaxation of a free sheet in VASP, on 5×5 k-points (12 atoms): 1,678 s on 16 vCPUs (AMD EPYC).", "r²SCAN and HSE06 bands of a free sheet in VASP, on 6×6 k-points (12 atoms): 240 s on 60 vCPUs (AMD EPYC).", "r²SCAN bands of a free sheet with spin–orbit coupling in VASP, on 6×6 k-points (12 atoms): 184 s on 60 vCPUs (Intel Xeon).", "r²SCAN+rVV10 search for the stack's spacing in VASP, on 2×2 k-points (87 atoms): 4,701 s on 60 vCPUs (AMD EPYC).", "r²SCAN+rVV10 relaxation of the stack in VASP, on 2×2 k-points (87 atoms): 2,192 s on 60 vCPUs (AMD EPYC).", "r²SCAN+rVV10 energy and dipole of the stack in VASP, on 2×2 k-points (87 atoms): 1,589 s on 60 vCPUs (AMD EPYC).", "r²SCAN+rVV10 energy and dipole of the stack's lower sheet in VASP, on 2×2 k-points (39 atoms): 610 s on 60 vCPUs (AMD EPYC).", "r²SCAN+rVV10 energy and dipole of the stack's upper sheet in VASP, on 2×2 k-points (48 atoms): 996 s on 60 vCPUs (AMD EPYC)."]}